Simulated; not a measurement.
{"formula": "RbSrTiBr6", "space_group": "Cc", "property": "refractive index and optical absorption", "method": {"name": "r²SCAN+U+rVV10 by independent particles, moved to HSE06's gap, without excitons, local fields, phonons or spin–orbit coupling", "program": "dft", "known_error": "We have no test on magnets, and in our tests on 54 other crystals with direct gaps over 1.2 eV, it missed the refractive index measured below the gap by 3% on average."}, "notes": ["In a magnet one shift for all transitions is crude, and those within an ion's own shell, which colour many such crystals, are missing.", "The onsets share the error of HSE06's gap. In our tests on 44 magnetic insulators of 3d metals, HSE06 missed the measured gap, mostly an edge of absorption, by 0.7 eV on average, and was usually too wide.", "Coordinates of k are in the reciprocal axes of the conventional cell.", "The remaining notes are on the crystal's structure and ground state.", "In our tests on five chlorides and bromides, the gap in r²SCAN with a U was up to 1.5 eV too narrow.", "r²SCAN+U+rVV10 can choose the wrong magnetic order, or give one to a crystal that really has none.", "A U can give moments to a compound with one d electron that really has none, as it does the metal SrVO₃, and VO₂, whose ions really pair.", "With a U, an order of the d orbitals can distort a crystal far more than it really does."], "caution": "The crystal's structure or ground state is in some doubt; see the notes after the results.", "structure": {"cell": {"a": 7.247, "b": 12.765, "c": 12.229, "beta": 90.4}, "sites": [["Rb", "4a", 0, 0.0004, 0], ["Sr", "4a", 0.003, 0.3346, 0.3039], ["Ti", "4a", 0.004, 0.3326, 0.8573], ["Br", "4a", 0.086, 0.1648, 0.7431], ["Br", "4a", 0.2023, 0.4569, 0.7397], ["Br", "4a", 0.2061, 0.129, 0.2417], ["Br", "4a", 0.2728, 0.2774, 0.9835], ["Br", "4a", 0.2862, 0.2717, 0.4851], ["Br", "4a", 0.4521, 0.004, 0.482]], "relaxed_in": "r²SCAN+U+rVV10 (U = 1.4 eV on Ti)", "starting_structure": "a calculated one from the Alexandria database"}, "values": {"refractive_index_at_long_wavelengths": 1.88, "electronic_permittivity": 3.53, "refractive_index_at_589_nm": 1.94, "refractive_index_at_589_nm_by_polarisation": {"along c": 1.92, "along b": 1.94, "along a": 1.96}, "birefringence_at_long_wavelengths": 0.036, "birefringence_at_589_nm": 0.044, "abbe_number": null, "onset_of_direct_absorption_at_1_per_μm_eV": 2.73, "onset_above_band_gap_eV": 0.11, "onset_of_direct_absorption_at_10_per_μm_eV": 3.9, "direct_absorption_at_589_nm_per_μm": 0, "efficiency_of_an_ideal_solar_cell_0.5_μm_thick_by_direct_absorption_percent": 3.6}, "ground_state": {"method": "r²SCAN+U+rVV10", "program": "dft", "energy_above_hull_meV_per_atom": 43, "magnetic_order": "ferromagnetic", "kind_of_order_is_decided_in_this_method": false}, "notes_on_the_results": {"notes": ["Every transition is moved up by 0.93 eV, which makes the least direct gap 2.63 eV, as in HSE06. That is also its band gap.", "The transition across r²SCAN+U+rVV10's least direct gap, at the zone-boundary point k = (0, 1, 0), is forbidden or nearly so: its Kane energy 2|p|²/m is under 0.01 eV. No transition at that point up to 3.0 eV higher has a mean Kane energy of 1 eV.", "Some polarisation reaches 1 per μm at 2.71 eV, and at 2.83 eV all of them do, a spread of 0.13 eV. The first polarisation lies at 13° from a and the last along c, 78° apart. In between, the strongest absorption falls back to 1.7 per μm, at 2.80 eV.", "Up to 10 eV, the mean ε₂, smoothed by 0.1 eV, has 6 peaks, of which the lowest in energy and the most prominent are 0.15 at 2.8 eV, 1.7 at 4.7 eV, 2.9 at 5.9 eV and 4.2 at 9.3 eV.", "The mean index rises by 0.0562 from 656 to 486 nm, for an Abbe number of 16.7, which doesn't count, since the crystal absorbs at or near those wavelengths.", "Sunlight (AM1.5G) offers 4.7 mA/cm² above the band gap of 2.63 eV, of which a film 500 nm thick on a mirror, with no reflection at its front, absorbs 1.7. With only the radiative loss of a perfect absorber with that gap, a film's efficiency would be 3.6%.", "The remaining notes are on the crystal's structure and ground state.", "The crystal's relaxation moved far from the starting structure.", "The crystal's relaxation began in space group P-31c with 18 atoms in the primitive cell, and didn't keep that symmetry.", "The magnetic order is undecided, since the lowest states are too close to rank with confidence. The spins lie 7.2 Å or more apart and hardly couple, so they would be paramagnetic at all but the lowest temperatures.", "The gap depends on the order: in r²SCAN+U+rVV10 and on the same k-points, another state, with opposed spins and no net moment, has a gap that is 0.07 eV wider."]}, "run_times": {"this_property": ["HSE06 single point with band energies (18 atoms, 18 k-points, bands at 4 k-points, spin-polarised): 2.4 min on 32 vCPUs (Intel Xeon).", "r²SCAN+U+rVV10 single point with independent-particle optics (18 atoms, 80 k-points, 192 bands, k·p interpolation between the k-points, spin-polarised): 3.0 min on 16 vCPUs (Intel Xeon).", "r²SCAN+U+rVV10 single point with independent-particle optics (18 atoms, 80 k-points, 1 k-point for the optics, 55 empty bands, spin-polarised): 2.7 min on 16 vCPUs (Intel Xeon).", "Together these used 2.8 vCPU-hours."]}}